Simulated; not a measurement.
{"formula": "YGaO3", "space_group": "P6_3cm", "property": "elastic stiffness", "method": {"name": "r²SCAN, from the stresses under strains of about 1% with the atoms relaxed, at 0 K", "program": "dft", "known_error": "In our tests of r²SCAN on semiconductors and insulators without moments, the bulk modulus was typically 6% from the measured one (167 crystals), and the shear modulus 4%, mostly too high (57)."}, "notes": ["The constants are the independent ones, in Voigt's notation, with x along a and y in the plane of a and b.", "The first three moduli are a polycrystal's, as Hill's means of Reuss's and Voigt's bounds, and they give the sound speeds and the Debye temperature. The hydrostatic bulk modulus is a single crystal's, in the limit of zero pressure. The minimum conductivity is Cahill's estimate of what vibrations alone would carry in the same solid fully disordered, at high temperature, and isn't the crystal's.", "An elastically stable crystal can still have unstable vibrations.", "The remaining notes are on the crystal's structure and ground state.", "A real form can lie above another if it is made at high pressure or temperature. DFT can also misrank two forms, as r²SCAN puts rutile above anatase, and hcp Co above bcc.", "The gap in r²SCAN is typically 20 to 30% too narrow, by our tests."], "caution": "The crystal's structure or ground state is in some doubt; see the notes after the results.", "values": {"bulk_modulus_GPa": 174, "shear_modulus_GPa": 80.1, "young_modulus_GPa": 208, "poisson_ratio": 0.3, "elastically_stable": true, "elastic_constants_GPa": {"C11": 239, "C12": 111, "C13": 145, "C33": 317, "C44": 110}, "density_g_per_cm3": 5.58, "hydrostatic_bulk_modulus_GPa": 170, "bulk_modulus_bounds_GPa": [170, 177], "shear_modulus_bounds_GPa": [77.1, 83.0], "universal_anisotropy_index": 0.42, "bulk_over_shear_modulus": 2.17, "young_moduli_along_x_y_z_GPa": [161, 161, 198], "linear_compressibilities_along_x_y_z_per_TPa": [2.49, 2.49, 0.88], "longitudinal_sound_speed_km_per_s": 7.09, "transverse_sound_speed_km_per_s": 3.79, "mean_sound_speed_km_per_s": 4.23, "debye_temperature_K": 546, "minimum_lattice_thermal_conductivity_W_per_m_K": 1.5}, "structure": {"cell": {"a": 6.052, "c": 11.623}, "sites": [["Y", "2a", 0, 0, 0], ["Y", "4b", "1/3", "2/3", 0.0408], ["Ga", "6c", 0.3343, 0, 0.2743], ["O", "2a", 0, 0, 0.2957], ["O", "4b", "1/3", "2/3", 0.2566], ["O", "6c", 0.3071, 0, 0.1124], ["O", "6c", 0.3591, 0, 0.4353]], "relaxed_in": "r²SCAN", "starting_structure": "a calculated one from the Materials Project"}, "ground_state": {"method": "r²SCAN", "program": "dft", "energy_above_hull_meV_per_atom": 38, "magnetic_order": "none"}, "notes_on_the_results": {"notes": ["The remaining notes are on the crystal's structure and ground state.", "Another structure of this formula, one built by analogy in space group Pnma, lies 7 meV per atom below the crystal."]}, "run_times": {"this_property": ["r²SCAN relaxation in a fixed cell for the elastic constants, 4 runs (30 atoms, 75 k-points, 5 steps): 26 to 70 s each on 16 vCPUs (AMD EPYC), summing to 3.5 min."]}}